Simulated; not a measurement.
{"formula": "ZnS", "space_group": "P6_3mc", "property": "surface energy and band edges", "of": {"face": "(1 1 -2 0)", "termination": "ZnS, with ZnS at 1.90 Å beneath it as cut"}, "method": {"name": "r²SCAN on a slab, with HSE06 for the band edges that are marked so", "program": "dft", "known_error": "In our tests on ten faces, ionisation energies were on average 0.4 eV off in HSE06 and 0.8 in r²SCAN, and up to 1.1 and 1.7 too low (MgO), and seven faces' affinities 0.3 and 0.4 eV off on average, and up to 0.9 and 1.2; the surface energy is untested."}, "notes": ["The cut breaks 9.7 Zn–S (2.33 Å) bonds per nm², for the two new faces together.", "The slab is bare and stoichiometric. A learned potential (PET-OMat) chose its cut and starting positions, from which r²SCAN relaxed it, with its middle held. A reconstruction may have been missed.", "The remaining notes are on the crystal's structure and ground state.", "The gap in r²SCAN is typically 20 to 30% too narrow, by our tests."], "values": {"surface_energy_J_per_m2": 0.53, "ionisation_energy_eV": 6.33, "electron_affinity_eV": 3.6, "ionisation_energy_hse06_eV": 6.78, "electron_affinity_hse06_eV": 3.38, "gap_at_face_eV": 2.73, "tensile_surface_stress_averaged_over_directions_N_per_m": 0.1, "outer_atoms_move_out_from_slab_middle_A": {"Zn": -0.43, "S": 0.12}}, "measured": ["Measured on ZnS (zincblende, F-43m): electron affinity 3.9 eV.", "Measured on ZnS (cubic, F-43m): electron affinity 3.9 eV (298 K).", "Measured on ZnS (phase not stated): ionisation energy 7.5 eV (photothreshold).", "Measured on ZnS (phase not stated): ionisation energy 7.6 eV."], "structure": {"cell": {"a": 3.81, "c": 18.689}, "sites": [["Zn", "2a", 0, 0, 0], ["Zn", "2b", "1/3", "2/3", 0.1668], ["Zn", "2b", "1/3", "2/3", 0.8332], ["S", "2a", 0, 0, 0.1251], ["S", "2b", "1/3", "2/3", 0.2916], ["S", "2b", "1/3", "2/3", 0.9581]], "relaxed_in": "r²SCAN", "starting_structure": "a calculated one from the Materials Project", "slab": {"atoms": 108, "thickness_A": 17.1, "surface_cell": {"a": 6.6, "b": 18.69, "gamma": 90.0}}}, "ground_state": {"method": "r²SCAN", "program": "dft", "energy_above_hull_meV_per_atom": 0, "magnetic_order": "none"}, "run_times": {"this_property": ["The learned potential PET-OMat, first guess at the structure, which DFT may not use (12 atoms): 10 s on 4 vCPUs (AMD EPYC).", "The learned potential PET-OMat, screening and relaxations of candidate slabs, 3 runs (at most 128 atoms): from 59 s (1 face) to 4.7 min (13 faces) on 16 vCPUs, summing to 7.0 min.", "r²SCAN relaxation in a fixed cell, 10 runs (cell with vacuum): from 25 s (72 atoms, 3 k-points, 3 steps) to 2.1 min (168 atoms, 2 k-points, 6 steps) on 16 vCPUs, summing to 10 min.", "r²SCAN single point, 12 runs (cell with vacuum): from 25 s (108 atoms, 2 k-points) to 2.2 min (168 atoms, 4 k-points) on 16 vCPUs (AMD EPYC), summing to 13 min.", "r²SCAN single point, 7 runs: from 20 s (12 atoms, 80 k-points) to 42 s (12 atoms, 176 k-points) on 4 vCPUs, summing to 3.6 min.", "r²SCAN single point with band energies, 5 runs (cell with vacuum): from 1.9 min (72 atoms, 12 k-points, bands at 15 k-points) to 5.4 min (168 atoms, 4 k-points, bands at 9 k-points) on 16 vCPUs (AMD EPYC), summing to 17 min.", "r²SCAN single point with band energies (12 atoms, 72 k-points, bands at 1 k-point): 8 s on 4 vCPUs (AMD EPYC).", "HSE06 single point (12 atoms, 72 k-points): 17 s on 16 vCPUs (AMD EPYC).", "HSE06 single point, 3 runs (cell with vacuum): from 10 min (48 atoms, 5 k-points) to 26 min (48 atoms, 4 k-points) on 16 vCPUs, summing to 52 min.", "HSE06 single point, 2 runs (108 atoms, 2 k-points, cell with vacuum): 77 min to 1.7 h each on 32 vCPUs (Intel Xeon).", "Together these used 124 vCPU-hours.", "These runs were for 5 cuts of its faces together."]}}